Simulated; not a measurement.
{"formula": "Sr2ZnAs2", "space_group": "Cmc2_1", "property": "Seebeck coefficient against doping and temperature", "of": {"carriers": "holes"}, "method": {"name": "Boltzmann equation at a constant relaxation time, on r²SCAN's bands with spin–orbit coupling and without rVV10", "program": "The DFT code and BoltzTraP2 26.3.1", "known_error": "In our tests on 18 doped crystals with gaps under 1 eV in r²SCAN, it missed 76 measured coefficients by 24 μV/K in the median, and nine in ten by under 100. Our checks add no k-points between the lines that a note describes, so a value can occasionally be off by several times what they show, above all where many bands cross near an edge, as in a supercell."}, "notes": ["Each mass is that of one parabolic band with as many holes and the same conductivity or Seebeck coefficient. Those are of the holes alone, and count the undoped crystal's own among them.", "The values without an axis are for grains of all orientations side by side.", "While one sign of carrier conducts, the coefficient depends on how the relaxation time changes with energy, and not on its length. The second set of values has scattering in proportion to the density of states, which in doped crystals missed measurements by more, nearly always falling short, and sometimes had the wrong sign.", "Doping only moves the Fermi level in the static crystal's bands, which is crude at 10²¹ per cm³. Phonon drag and polarons are left out, and whether the crystal can be so doped or so heated isn't calculated."], "caution": "Some of these results are doubtful; see the notes after them.", "structure": {"cell": {"a": 4.323, "b": 16.443, "c": 7.539}, "sites": [["Sr", "4a", 0, 0.0326, 0], ["Sr", "4a", 0, 0.2065, 0.3288], ["Zn", "4a", 0, 0.4075, 0.1462], ["As", "4a", 0, 0.1659, 0.7259], ["As", "4a", 0, 0.4372, 0.7949]], "relaxed_in": "r²SCAN+rVV10", "starting_structure": "a calculated one from the Open Quantum Materials Database"}, "values": {"net_doping_per_cm3": [1e+18, 1e+19, 1e+20, 1e+21], "seebeck_coefficient_microvolt_per_K": {"300 K": [401, 215, 84, 34], "600 K": [521, 327, 163, 68], "900 K": [542, 405, 226, 98]}, "seebeck_coefficient_with_scattering_by_density_of_states_microvolt_per_K": {"300 K": [333, 150, 28, 1], "600 K": [434, 241, 76, 9], "900 K": [261, 302, 125, 21]}, "seebeck_coefficient_by_axis_microvolt_per_K": {"a": {"300 K": [398, 210, 78, 32], "600 K": [512, 318, 154, 66], "900 K": [551, 395, 216, 96]}, "b": {"300 K": [404, 218, 89, 31], "600 K": [526, 332, 165, 65], "900 K": [538, 406, 225, 96]}, "c": {"300 K": [420, 234, 106, 43], "600 K": [558, 364, 197, 76], "900 K": [518, 441, 257, 102]}}, "conductivity_over_relaxation_time_1e18_per_ohm_m_s": {"300 K": [0.066, 0.63, 4.8, 29], "600 K": [0.051, 0.5, 4.3, 28], "900 K": [0.044, 0.41, 3.7, 26]}, "conductivity_over_relaxation_time_by_axis_1e18_per_ohm_m_s": {"a": {"300 K": [0.14, 1.3, 9.3, 48], "600 K": [0.1, 0.98, 8.1, 46], "900 K": [0.081, 0.76, 6.8, 44]}, "b": {"300 K": [0.039, 0.37, 3.0, 17], "600 K": [0.031, 0.31, 2.7, 16], "900 K": [0.027, 0.25, 2.3, 16]}, "c": {"300 K": [0.023, 0.23, 2.2, 22], "600 K": [0.022, 0.22, 2.2, 20], "900 K": [0.024, 0.22, 2.1, 19]}}, "undoped_seebeck_coefficient_microvolt_per_K": {"600 K": -333, "900 K": -231}, "undoped_seebeck_coefficient_with_scattering_by_density_of_states_microvolt_per_K": {"600 K": -670, "900 K": -448}, "undoped_seebeck_coefficient_by_axis_microvolt_per_K": {"a": {"600 K": -63, "900 K": -126}, "b": {"600 K": -438, "900 K": -222}, "c": {"600 K": -609, "900 K": -395}}, "undoped_conductivity_over_relaxation_time_1e18_per_ohm_m_s": {"600 K": 0.00064, "900 K": 0.019}, "undoped_conductivity_over_relaxation_time_by_axis_1e18_per_ohm_m_s": {"a": {"600 K": 0.0008, "900 K": 0.027}, "b": {"600 K": 0.00051, "900 K": 0.013}, "c": {"600 K": 0.00059, "900 K": 0.018}}, "undoped_carriers_of_each_sign_per_cm3": {"600 K": 3500000000000000.0, "900 K": 1.4e+17}, "fermi_level_below_the_valence_band_top_eV": {"300 K": [-0.05, 0.01, 0.13, 0.36], "600 K": [-0.18, -0.06, 0.09, 0.35], "900 K": [-0.33, -0.16, 0.04, 0.32]}, "conductivity_mass_in_electron_masses": {"300 K": [0.43, 0.45, 0.58, 0.98], "600 K": [0.55, 0.56, 0.65, 1.0], "900 K": [0.68, 0.69, 0.75, 1.1]}, "seebeck_mass_in_electron_masses": {"300 K": [0.49, 0.51, 0.64, 1.2], "600 K": [0.62, 0.63, 0.75, 1.2], "900 K": [0.77, 0.78, 0.86, 1.2]}, "highest_power_factor_over_relaxation_time_1e10_W_per_m_K2_s": {"300 K": 4.2, "600 K": 14, "900 K": 26}, "doping_at_that_power_factor_per_cm3": {"300 K": 4e+20, "600 K": 5e+20, "900 K": 6e+20}, "seebeck_coefficient_at_that_power_factor_microvolt_per_K": {"300 K": 54, "600 K": 95, "900 K": 123}, "with_a_coefficient_of_at_least_100_microvolt_per_K": {"highest_power_factor_over_relaxation_time_1e10_W_per_m_K2_s": {"300 K": 3.4, "600 K": 14}, "doping_at_that_power_factor_per_cm3": {"300 K": 4e+19, "600 K": 4e+20}, "seebeck_coefficient_at_that_power_factor_microvolt_per_K": {"300 K": 121, "600 K": 101}}, "gap_of_these_bands_eV": 0.85}, "ground_state": {"method": "r²SCAN+rVV10", "program": "dft", "energy_above_hull_meV_per_atom": 5, "magnetic_order": "none"}, "notes_on_the_results": {"notes": ["The undoped crystal's own electrons and holes change the coefficient by 10 μV/K or more up to 10¹⁸ per cm³ at 900 K, and the second set's often at heavier doping and lower temperature too. Those values hang on the gap, and on giving electrons and holes the same relaxation time. r²SCAN usually makes a gap too narrow. HSE06 gives these bands a gap of 1.12 eV.", "The bands have a gap of 0.85 eV, against a gap of 0.89 eV without spin–orbit coupling.", "Within 0.3 eV of their top, the valence bands have maxima at Γ (one valley) and at Γ (one valley, 0.16 eV lower).", "The sums count the calculated bands' states within 1.2 eV of the band edges, with BoltzTraP2's limit on the Fermi function's argument (fd._FD_XMAX) set to 60. For the second set, our script finds the mean squared velocity at each energy in bins of 0.005 meV, on up to eight randomly shifted k-meshes.", "BoltzTraP2 interpolated the bands from 327 k-points that symmetry leaves distinct, and misses further points near the edges by about 1 meV. The crystal's lattice planes lie up to 8.2 Å apart, so each k-point near a band edge was put on a line of 16 across the zone, at right angles to those planes. As a check, the sums were repeated with lines of half as many, and with a Fourier series that is smoother from one line to the next, each time with other random shifts. That changes the given tables of Seebeck coefficients and conductivities by 1% or less, with a coefficient's size taken as at least 86 μV/K and at most 500.", "The undoped values hang on the gap, and the coefficient above all on the assumption that electrons and holes have the same relaxation time. At 600 K they hold only for a perfect crystal, since a real one's defects can outnumber so few carriers. At 300 K so few carriers cross the gap that they aren't given.", "The highest power factor is sought among the dopings of 10¹⁷ to 10²¹ per cm³ that give the coefficient the carriers' own sign, and leave the Fermi level within 0.5 eV of the gap. At 300 and 600 K its coefficient is under 100 μV/K in size, so the carriers' own conduction of heat would leave a poor thermoelectric.", "The remaining notes are on the crystal's structure and ground state.", "The crystal lies 5 meV per atom above another structure of this formula, one built by analogy with a form of Ba₂ZnAs₂, in space group Ibam.", "At its size, the gap in r²SCAN+rVV10 is typically 20 to 40% too narrow, by our tests, and can be under half the real one."]}, "run_times": {"this_property": ["r²SCAN single point, 2 runs (10 atoms): 11 s (40 k-points) and 16 s (160 k-points) on 4 vCPUs (AMD EPYC).", "r²SCAN single point with band energies (10 atoms, 80 k-points, bands at 130 k-points): 14 s on 16 vCPUs (AMD EPYC).", "r²SCAN single point with band energies (10 atoms, 80 k-points, bands at 5 k-points): 16 s on 4 vCPUs (AMD EPYC).", "r²SCAN+SOC single point with band energies, 4 runs (10 atoms, 80 k-points): from 16 s (bands at 4 k-points) to 31 s (bands at 61 k-points) on 16 vCPUs (AMD EPYC), summing to 1.7 min.", "r²SCAN+SOC single point with band energies (10 atoms, 80 k-points, bands at 217 k-points): 4.7 min on 16 vCPUs (Intel Xeon).", "BoltzTraP2, band interpolation and Boltzmann transport, 3 runs (10 atoms, 18 bands): from 25 s to 40 s (both of those: 327 irreducible k-points) on 4 vCPUs (AMD EPYC), summing to 95 s.", "BoltzTraP2, band interpolation and search for valleys (10 atoms, 18 bands, 116 irreducible k-points): 10 s on 4 vCPUs (AMD EPYC).", "Together these used 1.9 vCPU-hours."]}}